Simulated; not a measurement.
{"formula": "Tl2HgGeTe4", "space_group": "I-42m", "property": "effective masses", "method": {"name": "r²SCAN+rVV10 without spin–orbit coupling or phonons, as the bare bands' conductivity masses, averaged over each edge's carriers at 300 K", "program": "The DFT code and BoltzTraP2 26.3.1"}, "notes": ["A carrier's mass is the harmonic mean over directions.", "The distance to the next band is the least at one k-point, among the states within 0.1 eV of the edge.", "Spin–orbit coupling on its heavy atoms can change the masses markedly.", "Coordinates of k are in the reciprocal axes of the conventional cell.", "The remaining notes are on the crystal's structure and ground state.", "The ground state's two gaps alone don't show whether spin–orbit coupling has inverted the bands."], "caution": "Some of these results are doubtful; see the notes after them.", "structure": {"cell": {"a": 8.421, "c": 7.121}, "sites": [["Tl", "4c", 0, 0.5, 0], ["Hg", "2a", 0, 0, 0], ["Ge", "2b", 0, 0, 0.5], ["Te", "8i", 0.1749, 0.1749, 0.2763]], "relaxed_in": "r²SCAN+rVV10", "starting_structure": "a measured one from the Crystallography Open Database"}, "values": {"electron_mass_mₑ": 0.16, "electron_masses_by_direction_mₑ": {"in the ab plane": 0.16, "along c": 0.14}, "electron_density_of_states_mass_mₑ": 0.37, "effective_density_of_conduction_states_at_300_K_per_cm3": 5.7e+18, "conduction_bottom_at": "near k = (0.5, 0.5, 0.26)", "distance_to_the_next_conduction_band_eV": 1.73, "hole_mass_mₑ": 0.47, "hole_masses_by_direction_mₑ": {"in the ab plane": 0.35, "along c": 1.6}, "hole_density_of_states_mass_mₑ": 0.57, "effective_density_of_valence_states_at_300_K_per_cm3": 1.1e+19, "valence_top_at": "zone-boundary point k = (1, 0, 0)", "distance_to_the_next_valence_band_eV": 0.52}, "ground_state": {"method": "r²SCAN+rVV10", "program": "dft", "energy_above_hull_meV_per_atom": 0, "magnetic_order": "none"}, "notes_on_the_results": {"notes": ["Spin–orbit coupling may invert these bands, which would make these masses false.", "The gap of these bands, 0.15 eV, is well under HSE06's with spin–orbit coupling, 0.33, so a light band's mass is probably too light.", "The remaining notes are on the crystal's structure and ground state.", "In r²SCAN+rVV10, a gap as narrow as this crystal's is often half the real one, or less."], "on_the_method": {"known_error": "These bands' gap is far from HSE06's, which our tests don't cover, and a light band's mass can then be off by a factor of two or more."}}, "run_times": {"this_property": ["r²SCAN+rVV10 single point with band energies, 2 runs (8 atoms, 5×5×5 k-mesh): 17 s (bands at 30 k-points) and 18 s (bands at 1 k-point) on 4 vCPUs (AMD EPYC).", "r²SCAN+rVV10 single point with band energies, 5 runs (8 atoms, 5×5×5 k-mesh): from 12 s (bands at 117 k-points) to 28 s (bands at 238 k-points) on 16 vCPUs, summing to 95 s.", "BoltzTraP2, band interpolation and Boltzmann transport (8 atoms, 2 bands, 542 irreducible k-points): 13 s on 4 vCPUs (AMD EPYC).", "Together these used 29 vCPU-minutes."]}}